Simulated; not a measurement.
{"formula": "Ca6InAl2", "space_group": "Immm", "property": "relaxed structure and formation energy", "method": {"name": "r²SCAN", "program": "dft", "known_error": "On alloys and other crystals with few anions or none in our tests, it missed measured formation enthalpies by 0.05 eV per atom and volumes by 1.5% on average. Its competing phases and elements may have used any of our builds. Put on one zero, their energies agreed within 0.13 meV per atom in nine of ten, but about one magnetic run in fifty ended in another state."}, "notes": ["A learned potential took the relaxation's first steps, and DFT finished it. No distortion of lower symmetry was looked for, except any that an order of spins or orbitals brings, so the crystal may be unstable against one.", "The hull is built from a list of measured and predicted phases of these elements, in the same method. Most of those were relaxed by a learned potential and then loosely by DFT, which in a few left the potential's cell as it was.", "The states at the Fermi level are averaged over about 0.1 eV.", "A label such as Ca1 counts that element's sites, in the structure's order.", "The formation energy is relative to fcc Ca, tetragonal In and fcc Al.", "Our list of phases has no other structure of this formula, so none was compared."], "caution": "Some of these results are doubtful; see the notes after them.", "structure": {"cell": {"a": 10.152, "b": 10.374, "c": 11.042}, "sites": [["Ca", "8l", 0, 0.2914, 0.3292], ["Ca", "8m", 0.1965, 0, 0.2487], ["Ca", "8n", 0.1811, 0.2731, 0], ["In", "2a", 0, 0, 0], ["In", "2c", 0.5, 0.5, 0], ["Al", "4e", 0.3605, 0, 0], ["Al", "4j", 0.5, 0, 0.3819]], "relaxed_in": "r²SCAN", "before_relaxation": {"source": "a calculated one from the Alexandria database", "space_group": "Immm", "cell": {"a": 10.188, "b": 10.351, "c": 11.027}, "sites": [["Ca", "8l", 0, 0.2916, 0.3296], ["Ca", "8m", 0.1974, 0, 0.2491], ["Ca", "8n", 0.1813, 0.2722, 0], ["In", "2a", 0, 0, 0], ["In", "2c", 0.5, 0.5, 0], ["Al", "4e", 0.356, 0, 0], ["Al", "4j", 0.5, 0, 0.381]]}}, "values": {"formation_energy_eV_per_atom": -0.26, "energy_above_hull_meV_per_atom": 49, "cohesive_energy_eV_per_atom": 2.71, "band_gap_eV": 0.0, "states_at_fermi_level_per_eV_per_atom": 0.61, "unenhanced_sommerfeld_coefficient_mJ_per_K2_per_mol_of_atoms": 1.43, "density_g_per_cm3": 2.34, "volume_Å3_per_atom": 32.3, "magnetic_order": "ferromagnetic", "kind_of_order_is_decided_in_this_method": false, "net_moment_μB_per_formula_unit": 0.74, "dimensions_of_bonding": 3, "is_polar": false, "nearest_neighbours_Å": {"Al–Al": 2.61, "Ca–Al": 3.18, "Ca–In": 3.38}, "neighbours": {"Ca1": "3 Al (1 at 3.18 and 2 at 3.20 Å), 1 In at 3.56 Å and 9 Ca at 3.73 to 4.08 Å", "Ca2": "2 Al at 3.21 and 3.41 Å, 2 In at 3.39 and 3.42 Å and 9 Ca at 3.73 to 3.99 Å", "Ca3": "3 Al (2 at 3.26 and 1 at 3.37 Å), 2 In at 3.38 and 4.00 Å and 9 Ca at 3.68 to 4.08 Å", "In1": "8 Ca (4 at 3.38 and 4 at 3.39 Å)", "In2": "12 Ca (4 at 3.42, 4 at 3.56 and 4 at 4.00 Å) [icosahedron]", "Al1 and Al2": "1 Al at 2.61 to 2.83 Å and 8 Ca at 3.18 to 3.41 Å"}, "shortest_distances_of_other_pairs_Å": {"In–Al": 3.66}, "lowest_mixture_of_other_formulas": [{"formula": "Ca8In3", "space_group": "P-1", "share_of_atoms": 0.407, "formation_energy_eV_per_atom": -0.423, "structure_is_from": "the Materials Project"}, {"formula": "Ca8Al3", "space_group": "P-1", "share_of_atoms": 0.378, "formation_energy_eV_per_atom": -0.185, "structure_is_from": "the Materials Project"}, {"formula": "Ca4Al5", "space_group": "P6_3/mmc", "share_of_atoms": 0.214, "formation_energy_eV_per_atom": -0.315, "structure_is_by_analogy": true}], "energy_above_that_mixture_meV_per_atom": 49}, "notes_on_the_results": {"notes": ["The magnetic order is undecided, since a rougher run with opposed spins, which are slight within the atomic spheres, ended near or below parallel spins and wasn't followed up. DFT often gives a metal weak moments that the real one lacks, so this one's may not be real."]}, "run_times": {"relaxation_and_ground_state": ["The learned potential PET-MAD, first guess at the structure, which DFT may not use (18 atoms): 11 s on 4 vCPUs (AMD EPYC).", "r²SCAN single point, 2 runs (18 atoms): 18 s (72 k-points, light settings) and 53 s (16 k-points, spin-polarised) on 4 vCPUs (AMD EPYC).", "r²SCAN single point, 11 runs (18 atoms): from 11 s to 48 s (both of those: 72 k-points, spin-polarised, light settings) on 16 vCPUs (AMD EPYC), summing to 4.3 min.", "r²SCAN relaxation, 2 runs (18 atoms, 72 k-points): 12 s (4 steps) and 47 s (spin-polarised, 5 steps) on 16 vCPUs (AMD EPYC).", "r²SCAN single point with band energies (18 atoms, 192 k-points, bands at 90 k-points, spin-polarised): 73 s on 16 vCPUs (AMD EPYC).", "Together these used 1.8 vCPU-hours."]}}